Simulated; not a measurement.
{"formula": "Ac2VN3", "space_group": "C2/c", "property": "electric field gradients and quadrupole couplings", "method": {"name": "r²SCAN", "program": "dft", "known_error": "In our tests on 74 crystals, none a known magnet or with a U, 83 quadrupole couplings lay typically 10% from the measured ones, but small ones can be far off, and in four salts with nearly degenerate d orbitals Fe's Mössbauer splittings were mostly 1.6 to 3 times too large."}, "notes": ["The gradients are for atoms at rest. Vzz is the tensor's principal value of largest size. A coupling is the size of eQVzz/h, for the isotope's tabulated quadrupole moment Q (Stone, IAEA, INDC(NDS)-0833, 2021). A site's number counts its element's sites in the structure's order.", "We haven't compared a gradient at Ac1 and Ac2 with measurement, so the known error doesn't cover it.", "The gradients are those of the magnetic state, whose order, uneven filling of the orbitals or slight distortion can give a site a gradient or an asymmetry that the structure's symmetry forbids. Where it makes a site's atoms differ, the largest is given. An NQR line leaves out the hyperfine field of that order, which would split it.", "The values leave out spin–orbit coupling.", "The remaining notes are on the crystal's structure and ground state.", "r²SCAN can give a metal moments that are too large, or that the real one lacks, and can choose the wrong order."], "caution": "Some of these results are doubtful; see the notes after them.", "values": {"sites": {"Ac1": {"Vzz_1e21_V_per_m2": 12.3, "asymmetry": 0.54}, "Ac2": {"Vzz_1e21_V_per_m2": -34.5, "asymmetry": 0.77}, "V": {"Vzz_1e21_V_per_m2": -3.38, "asymmetry": 0.58, "Vzz_axis": "at 64° to its shortest bond (to N)", "isotope": "51V", "quadrupole_coupling_size_MHz": 4.25, "highest_NQR_line_MHz": 0.878}, "N1": {"Vzz_1e21_V_per_m2": -1.13, "asymmetry": 0.38, "isotope": "14N", "quadrupole_coupling_size_MHz": 0.556, "highest_NQR_line_MHz": 0.471}, "N2": {"Vzz_1e21_V_per_m2": -2.05, "asymmetry": 0.2, "isotope": "14N", "quadrupole_coupling_size_MHz": 1.02, "highest_NQR_line_MHz": 0.811}, "N3": {"Vzz_1e21_V_per_m2": -1.44, "asymmetry": 1.0, "isotope": "14N", "quadrupole_coupling_size_MHz": 0.714, "highest_NQR_line_MHz": 0.713}, "N4": {"Vzz_1e21_V_per_m2": -1.33, "asymmetry": 0.86, "isotope": "14N", "quadrupole_coupling_size_MHz": 0.658, "highest_NQR_line_MHz": 0.636}}}, "structure": {"cell": {"a": 5.624, "b": 11.4, "c": 12.546, "beta": 93.23}, "sites": [["Ac", "8f", 0.2261, 0.198, 0.3503], ["Ac", "8f", 0.236, 0.1092, 0.9285], ["V", "8f", 0.2203, 0.4965, 0.3271], ["N", "4e", 0, 0.3861, 0.25], ["N", "4e", 0, 0.994, 0.25], ["N", "8f", 0.1983, 0.341, 0.8632], ["N", "8f", 0.2369, 0.0885, 0.5477]], "relaxed_in": "r²SCAN", "starting_structure": "a guess, made by putting other elements into another crystal's structure, and relaxing or resizing it with learned potentials"}, "ground_state": {"method": "r²SCAN", "program": "dft", "energy_above_hull_meV_per_atom": 0, "magnetic_order": "ferromagnetic", "kind_of_order_is_decided_in_this_method": false}, "notes_on_the_results": {"notes": ["By Löwdin's projections, V's d orbitals hold 3.57 electrons, and dxy + dx²−y² − (dxz + dyz)/2 − dz² is +0.05, with z along the axis of Vzz. These counts move charge from anions to cations, so they compare only between sites with like neighbours, and to about 0.03 electron. A positive imbalance makes Vzz more positive, but uneven p orbitals, which aren't counted, often outweigh it.", "At Ac1, Ac2, N1, N2, N3 and N4, a coarser mesh of k-points may change the gradient by up to a quarter, or by 0.04 × 10²¹ V/m² where it is small.", "Where the asymmetry is near 1, Vzz's sign and axis say little.", "The remaining notes are on the crystal's structure and ground state.", "The magnetic order is undecided, since the lowest states are too close to rank with confidence."]}, "run_times": {"this_property": ["r²SCAN single point with electric field gradients, 2 runs (24 atoms, spin-polarised): 3.0 min (240 k-points) and 6.2 min (480 k-points) on 16 vCPUs (Intel Xeon).", "r²SCAN single point (24 atoms, 240 k-points, spin-polarised): 4.1 min on 16 vCPUs (Intel Xeon).", "Together these used 3.5 vCPU-hours."]}}